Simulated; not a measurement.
{"formula": "Ba3Ga2Al3", "space_group": "P6_3/mmc", "property": "electron–phonon coupling and superconductivity", "method": {"name": "Harmonic phonons and their coupling to the electrons by linear response in r²SCAN, without spin–orbit coupling, and then the isotropic Eliashberg equations, with an assumed μ* of 0.13, the conventional value (arXiv:cond-mat/9604124), which we take at the phonons' root mean square energy", "program": "dft", "known_error": "In our tests on 39 superconductors it gave 0.3 to 5.5 times the measured transition temperature, and typically 1.3 times, on 20 its λ was typically 1.5 times the value inferred from experiment, and a few metals that hardly superconduct, or don't, got transitions of up to 12 K."}, "notes": ["The mesh of phonons stands for a supercell 12 Å wide. The electrons' smearing of 0.4 eV, with which the phonons were calculated, can hide a weak charge-density wave. For the sums over the Fermi surface, the phonons and their coupling were interpolated onto a much denser mesh.", "Our own script gets the gap at 0 K, which is Δ and not 2Δ, from the isotropic transition by Mitrović's fit, the coherence length from that gap, and the penetration depth from λ and the plasma energy, as means over directions for a crystal without defects."], "caution": "Some of these results are doubtful; see the notes after them.", "structure": {"cell": {"a": 5.917, "c": 14.858}, "sites": [["Ba", "2a", 0, 0, 0], ["Ba", "4f", "1/3", "2/3", 0.1228], ["Ga", "4f", "1/3", "2/3", 0.6133], ["Al", "6h", 0.839, 0.678, 0.25]], "relaxed_in": "r²SCAN", "starting_structure": "a calculated one from the Materials Project"}, "values": {"electron_phonon_coupling_lambda": 0.61, "lambda_by_the_element_that_moves": {"Ba": 0.27, "Ga": 0.16, "Al": 0.17}, "three_lowest_branches_share_of_lambda_percent": 12, "most_strongly_coupled_share_of_the_zone_that_gives_half_of_lambda_percent": 44, "superconducting_temperature_K": 1.9, "superconducting_temperature_at_other_mu_star_K": {"0.10": 2.9, "0.16": 1.2}, "superconducting_temperature_anisotropic_K": 1.9, "superconducting_temperature_by_mcmillans_formula_K": 2.3, "superconducting_temperature_by_allen_and_dynes_formula_K": 2.3, "superconducting_gap_meV": 0.29, "gap_spread_percent": 22, "london_penetration_depth_nm": 93, "coherence_length_nm": 180, "sommerfeld_coefficient_with_phonon_enhancement_mJ_per_K2_per_mol_of_formula_units": 15, "states_of_both_spins_at_fermi_level_per_eV_per_atom": 0.49, "plasma_energy_eV": 2.7, "root_mean_square_fermi_speed_1e6_m_per_s": 0.4, "coupling_weighted_logarithmic_mean_phonon_energy_meV": 12, "coupling_weighted_root_mean_square_phonon_energy_meV": 16, "lambda_times_mean_square_phonon_energy_meV2": 160, "phonon_energy_below_which_half_of_lambda_lies_meV": 12, "highest_phonon_energy_meV": 34}, "ground_state": {"method": "r²SCAN", "program": "dft", "energy_above_hull_meV_per_atom": 0, "magnetic_order": "none"}, "notes_on_the_results": {"notes": ["The density of states is averaged over much less than 0.1 eV, and a mean over that range differs from it.", "The anisotropic transition temperature is from equations that let the gap vary over the Fermi surface, and follow the density of states away from the Fermi level. At a quarter of that temperature, the middle 90% of the states at the Fermi level have gaps of 0.27 to 0.34 meV, a spread of 22% of their mean.", "With an eighth of the points on the mesh for the Fermi surface, λ comes out 2% lower, and the transition 0.2 K lower. The full mesh's density of states is within 3% of the converged one. The phonons' own mesh wasn't refined. At q = (0, 0, 0.5) and q = (0.5, 0, 0.5) in the reciprocal axes of the cell that is given, where a distortion would double the primitive cell, the phonons are merely interpolated, so an instability there could be missed."]}, "run_times": {"this_property": ["r²SCAN single point (16 atoms, 32 k-points): 6 s on 4 vCPUs (AMD EPYC).", "r²SCAN single point (16 atoms, 324 k-points): 13 s on 16 vCPUs (AMD EPYC).", "r²SCAN relaxation (16 atoms, 147 k-points, 2 steps): 8 s on 16 vCPUs (AMD EPYC).", "r²SCAN DFPT electron–phonon coupling with its ground state, Boltzmann resistivity and Eliashberg equations (16 atoms, 108 k-points, 4-point q-mesh, 2,048-point fine k- and q-mesh): 2.2 h on 60 vCPUs (Intel Xeon).", "Together these used 131 vCPU-hours."]}}